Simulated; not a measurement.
{"formula": "AgAlS2", "space_group": "I-42d", "property": "large polarons", "method": {"name": "r²SCAN, by Fröhlich's model and Feynman's solution of it, from the band masses, the Born charges and the vibrations at Γ", "program": "dft", "known_error": "In our tests on six simple semiconductors and halides, the electrons' coupling lay within 20% of the value that follows from measurements in five (listed by Devreese, arXiv:cond-mat/0004497) and was half of it in CuCl (whose measured phonon we took from memory), and holes, edges of d or f bands and compounds of Pb, Bi or Po weren't tested."}, "notes": ["Masses are in electron masses, at the polar phonons' energy from each band edge, and α is the Fröhlich coupling. The model leaves out short-range forces, which can trap a carrier whatever its α.", "Here k is in the reciprocal vectors of the cell that is given.", "The remaining notes are on the crystal's structure and ground state.", "r²SCAN puts Cu's and Ag's filled d levels too high, so such a compound's gap is typically 0.6 to 1.1 eV too narrow, and can close."], "structure": {"cell": {"a": 5.731, "c": 10.342}, "sites": [["Ag", "4a", 0, 0, 0], ["Al", "4b", 0, 0, 0.5], ["S", "8d", 0.2952, 0.25, 0.125]], "relaxed_in": "r²SCAN", "starting_structure": "a measured one from the Crystallography Open Database"}, "values": {"electron_frohlich_coupling": 0.526, "electron_polaron_binding_meV": 23, "electron_polaron_mass_m_e": 0.27, "hole_frohlich_coupling": null, "hole_polaron_binding_meV": null, "hole_polaron_mass_m_e": null, "mean_longitudinal_polar_phonon_meV": 44}, "ground_state": {"method": "r²SCAN", "program": "dft", "energy_above_hull_meV_per_atom": 0, "magnetic_order": "none"}, "notes_on_the_results": {"notes": ["ε∞ is 5.26 and ε₀ is 7.62, and 1/ε∞ − 1/ε₀, as a mean over directions, is 0.0587. The longitudinal polar modes that screen most lie between 15 and 61 meV. One mean stands for them only roughly.", "Electrons, at Γ: the conductivity mass is 0.24, and α uses ⟨√m⟩² = 0.24. Summed over the polar modes, α is 0.53, and with a mean phonon of 44 meV the length √(ħ/2mω) is 18.8 Å. The polaron is bound by 23.4 meV, and its mass is 0.27.", "Holes, at a point near k = (0.57, 0, 0): the conductivity mass is 1.4, and α uses ⟨√m⟩² = 1.5. Summed over the polar modes, α is 1.30, and with a mean phonon of 44 meV the length √(ħ/2mω) is 7.7 Å. The polaron is bound by 58.4 meV, and its mass is 1.8. None of these numbers for the holes counts as a value, since in r²SCAN another valley, or a flat stretch of the band, lies within 0.05 eV of their edge, and the model leaves that out."]}, "run_times": {"this_property": ["r²SCAN DFPT Γ-point phonons, permittivity and Born charges with their ground state (8 atoms, 5×5×5 k-mesh, 6×6×6 k-mesh for the field's response in a reduced basis): 2.1 min on 16 vCPUs (AMD EPYC).", "r²SCAN single point with band energies, 5 runs (8 atoms, 75 k-points): from 6 s (bands at 1 k-point) to 10 s (bands at 99 k-points) on 4 vCPUs, summing to 36 s.", "Together these used 36 vCPU-minutes."]}}